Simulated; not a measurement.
{"formula": "NiSi2", "space_group": "Fm-3m", "property": "dilute substitutional solute", "of": {"solute": "As"}, "method": {"name": "r²SCAN supercell, relaxed in a fixed cell and corrected for its strain", "program": "dft", "known_error": "In pure non-magnetic metals, plain r²SCAN missed 22 measured heats of solution by 0.13 eV on average and up to 0.5, 32 changes of volume by 0.6 Å³ and up to 3.8, with transition metals' the worst, and 18 bindings with a vacancy by 0.07 eV and up to 0.2, and all three heats at saturation were 0.3 to 0.7 eV too high; no compound was checked."}, "notes": ["One atom of As took the place of one of Si or Ni in a supercell of 48 atoms that repeats every 9.3 Å, and the atoms were relaxed in the fixed cell. Each of two unlike sites was calculated.", "No site between the atoms was calculated. Each relaxation kept its starting symmetry, so a lower form with less would have been missed. Zero-point motion and the entropy of vibrations are left out."], "structure": {"cell": {"a": 5.384}, "sites": [["Ni", "4a", 0, 0, 0], ["Si", "8c", 0.25, 0.25, 0.25]], "relaxed_in": "r²SCAN", "starting_structure": "a measured one from the Crystallography Open Database"}, "values": {"replaces": "Si", "heat_of_solution_from_its_element_eV": 0.81, "chemical_potential_of_the_replaced_atom_for_that_heat_from_its_element_eV": -0.1, "heat_of_solution_at_saturation_eV": 0.96, "change_of_volume_Å3_per_solute_atom": 6.1, "strongest_binding_with_a_neighbouring_vacancy_that_is_not_rare_at_that_chemical_potential_eV": 0.26, "that_vacancy_is_of": "Si"}, "ground_state": {"method": "r²SCAN", "program": "dft", "energy_above_hull_meV_per_atom": 0, "magnetic_order": "none"}, "notes_on_the_results": {"notes": ["Its heat of solution on Si is 0.81 eV, counted from black As (space group Cmce, not its usual form). That is for the growth of the host that favours the solute most, with a chemical potential, counted from the element at 0 K, of −0.10 eV for Si, in equilibrium with solid NiSi from the Materials Project. It would be 3.55 eV on Ni, in the growth that favours each. So those differences aren't site preferences. In a growth in which the host is poorest in Si, the As prefers the site of Si to that of Ni by 2.95 eV. In a growth in which the host is poorest in Ni, the As prefers the site of Si to that of Ni by 2.64 eV. At saturation the heat on Si is 0.96 eV, with chemical potentials, counted from the elements at 0 K, of −0.14 eV for As and −0.10 eV for Si, in equilibrium with solid SiAs (structure by analogy) and solid NiSi from the Materials Project. That heat depends on how stable solid SiAs really is, for which only a predicted structure was used. The higher that is, the less dissolves.", "Relaxing moves the nearest atoms: 4 Ni by 0.07 Å outwards on average; 6 Si by 0.05 Å outwards on average. By the cell's stress and the host's bulk modulus, each atom of As would swell the crystal by 6.1 Å³, or 47% of a mean atom's volume. For the fixed cell's strain, 0.02 eV has been taken off its energy there. No moment was put on the solute.", "Its binding energy with a vacancy of Si at 2.69 Å is 0.26 eV, so they attract. There the As, which is on Si, moves 0.17 Å towards the empty site. With other neighbours it is 0.29 eV for Ni at 2.33 Å. Each is counted from the solute and the vacancy in cells of their own, with every cell corrected for its strain. A lone vacancy takes 0.14 eV on Si and 1.73 eV on Ni, in the growth for which the heat of solution is given. A kind that takes over 0.3 eV more than the cheapest is rare, and its binding doesn't count."]}, "run_times": {"this_property": ["Choice of a supercell: 4 s on 16 vCPUs (AMD EPYC).", "r²SCAN single point, 3 runs (3 atoms, 5,488 k-points): 6 to 7 s each on 4 vCPUs, summing to 19 s.", "r²SCAN single point, 12 runs: from 9 s (48 atoms, 3×3×3 k-mesh, spin-polarised) to 2.1 min (47 atoms, 7×7×7 k-mesh) on 16 vCPUs, summing to 9.1 min.", "r²SCAN relaxation in a fixed cell, 12 runs (3×3×3 k-mesh): from 9 s (48 atoms, 4 steps) to 36 s (47 atoms, 5 steps) on 16 vCPUs (AMD EPYC), summing to 3.7 min.", "Together these used 3.5 vCPU-hours.", "Its runs, timed or not, include those on the perfect crystal, but not any shared ones behind its elements' energies and its competing phases."]}}